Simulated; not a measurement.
{"formula": "Cu2InAlSe4", "space_group": "I-42m", "property": "infrared spectrum", "method": {"name": "r²SCAN, from the harmonic vibrations at Γ and the Born charges", "program": "our DFT code", "known_error": "In our tests of r²SCAN on 200 measured infrared and Raman lines of 41 crystals, half of the frequencies were within 1.6% and nine in ten within 7%, soft ones worst, but no intensity was compared with a measurement."}, "notes": ["By symmetry, the optical modes are 2A1 + 2B1, seen in Raman spectra alone; 4B2 + 6E, seen in both Raman and infrared spectra; and A2, seen in neither.", "Only a few kinds of bond are examined in naming a mode's motion, so it may also stretch others.", "The lines are at their harmonic, transverse frequencies. Stability away from Γ wasn't calculated. Intensities are areas, averaged over directions and for a mole of the formula as it's written. A relative one has the largest as 100, and is null where symmetry forbids the line. Brackets give the direction of the field that is absorbed. Only the main shares of the kinetic energy are given.", "The remaining notes are on the crystal's structure and ground state.", "r²SCAN puts Cu's and Ag's filled d levels too high, so such a compound's gap is typically 0.6 to 1.1 eV too narrow, and can close."], "values": {"infrared_active_lines": 10, "strongest_line_cm-1": 328, "its_intensity_km_per_mol": 697, "total_intensity_km_per_mol": 1502, "highest_polar_longitudinal_frequency_cm-1": 378, "lines": [{"frequency_cm-1": 58, "symmetry": "E (⊥ c)", "relative_intensity": 0, "raman_active": true, "kinetic_energy": "Se 35%, Cu 32%, In 31%"}, {"frequency_cm-1": 65, "symmetry": "B1", "relative_intensity": null, "raman_active": true, "kinetic_energy": "Cu 76%, Se 24%"}, {"frequency_cm-1": 85, "symmetry": "B2 (∥ c)", "relative_intensity": 0, "raman_active": true, "kinetic_energy": "In 47%, Se 38%"}, {"frequency_cm-1": 94, "symmetry": "E (⊥ c)", "relative_intensity": 0, "raman_active": true, "kinetic_energy": "Cu 54%, Se 37%"}, {"frequency_cm-1": 142, "symmetry": "B2 (∥ c)", "relative_intensity": 7, "raman_active": true, "kinetic_energy": "Cu 74%, Se 23%", "motion": "stretches Cu–Se"}, {"frequency_cm-1": 158, "symmetry": "E (⊥ c)", "relative_intensity": 18, "raman_active": true, "kinetic_energy": "Cu 51%, Se 31%", "motion": "stretches Cu–Se"}, {"frequency_cm-1": 170, "symmetry": "A2", "relative_intensity": null, "raman_active": false, "kinetic_energy": "Se 100%", "motion": "stretches Cu–Se"}, {"frequency_cm-1": 183, "symmetry": "A1", "relative_intensity": null, "raman_active": true, "kinetic_energy": "Se 100%"}, {"frequency_cm-1": 185, "symmetry": "E (⊥ c)", "relative_intensity": 16, "raman_active": true, "kinetic_energy": "Se 60%, Cu 39%", "motion": "stretches Cu–Se"}, {"frequency_cm-1": 199, "symmetry": "A1", "relative_intensity": null, "raman_active": true, "kinetic_energy": "Se 100%"}, {"frequency_cm-1": 199, "symmetry": "B1", "relative_intensity": null, "raman_active": true, "kinetic_energy": "Se 76%, Cu 24%", "motion": "stretches Cu–Se"}, {"frequency_cm-1": 203, "symmetry": "E (⊥ c)", "relative_intensity": 28, "raman_active": true, "kinetic_energy": "Se 65%, In 32%"}, {"frequency_cm-1": 217, "symmetry": "B2 (∥ c)", "relative_intensity": 12, "raman_active": true, "kinetic_energy": "Se 68%, In 32%"}, {"frequency_cm-1": 328, "symmetry": "E (⊥ c)", "relative_intensity": 100, "raman_active": true, "kinetic_energy": "Al 82%, Se 18%", "motion": "stretches Al–Se"}, {"frequency_cm-1": 368, "symmetry": "B2 (∥ c)", "relative_intensity": 34, "raman_active": true, "kinetic_energy": "Al 82%, Se 17%", "motion": "stretches Al–Se"}]}, "structure": {"cell": {"a": 5.694, "c": 11.354}, "sites": [["Cu", "4d", 0, 0.5, 0.25], ["In", "2a", 0, 0, 0], ["Al", "2b", 0, 0, 0.5], ["Se", "8i", 0.2341, 0.2341, 0.3673]], "relaxed_in": "r²SCAN", "starting_structure": "a calculated one from the Alexandria database"}, "ground_state": {"method": "r²SCAN", "program": "our DFT code", "energy_above_hull_meV_per_atom": 5, "magnetic_order": "none"}, "repeats": [{"of": "the infrared spectrum", "report": ["Where the record gives no value, any figure that this repeat has for it isn't a value either.", "The force constants were calculated again, by displacements in VASP with r²SCAN, on the first calculation's structure, with no atom relaxed again. The highest mode lies at 368 cm⁻¹. The line at 328 cm⁻¹ moves to 328. The strengths weren't repeated, so the choice of the strongest line is the first calculation's. In r²SCAN the least direct gap is only 0.43 eV, and under 1 eV VASP's response needs more k-points than we give it time for.", "A value that rests on strengths which weren't repeated (here the strength of the strongest infrared line; the strength per volume of all the infrared lines; the share of the strongest infrared line in the strength of all) isn't checked by this."], "run_times": {"this_calculation": ["Our DFT code, r²SCAN DFPT Γ-point phonons with their ground state, 2 runs (8 atoms): 31 s (200 k-points) and 82 s (864 k-points) on 16 vCPUs (AMD EPYC)."]}}], "notes_on_the_results": {"notes": ["The Born charges, as means over directions and each element's atoms, are 0.95 for Cu, 2.88 for In, 2.46 for Al and −1.81 for Se. A line's dipole needn't follow from the mean Born charges, since their principal values run from −2.63 to −1.21 for Se."]}, "run_times": {"this_property": ["Our DFT code, r²SCAN DFPT Γ-point phonons, permittivity and Born charges with their ground state (8 atoms, 200 k-points, further k-points of its own for the field's response): 86 s on 16 vCPUs (AMD EPYC)."]}}